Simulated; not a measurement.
{"property": "binding energies and charge levels of a defect pair", "host": "4H-SiC", "formula": "SiC", "space_group": "P6_3mc", "defect": "Si on a site of C next to an interstitial H", "symbol": "Si_C–H_i", "method": "The defects' values and the gaps are calculated by DFT, and not measured. The main ones are the hybrid HSE06's, with r²SCAN's beside them where those were obtained. The program is the DFT code, a plane-wave PAW code, at 420 eV, with one mean-value k-point in each supercell. In every functional the cell is held at r²SCAN's lattice, and the host's sites and the distances between them are r²SCAN's. At each charge r²SCAN relaxed many starts in the small cell (sites, bonds made or broken, spins and random moves), and the best of those in the main cell. HSE06 then relaxed the best few at the charges that might be stable, with further starts where a carrier might settle on one atom. In the main cell the lowest states' energies add r²SCAN's change from that k-point to a 2×2×2 mesh. Charged cells have Kumagai and Oba's correction (Phys. Rev. B 89, 195205), by our own code, with the static permittivity. Band edges are the perfect crystal's in the same functional, a hybrid's from a coarse mesh plus r²SCAN's change to a fine one, and they aren't shifted to the measured gap. As a check of the size, r²SCAN's lowest structures were relaxed again in the large cell. There is no spin–orbit coupling, dispersion term or vibrational energy. Each run's spin is collinear and fixed. Open shells with no net spin were tried only on dangling bonds in a covalent crystal, or where some moments had turned over by themselves. Holes on separate anions were mostly tried only with parallel spins, so their net spin is undecided.", "known_error": "Against 60 measured levels of pairs, most of them in Si and none a deep one in an oxide, this method's HSE06 missed by 0.09 eV on average and by at most 0.42, so close levels or spins may be in the wrong order, and 14 of the 60 came out metastable or at or beyond a band's edge. Against 18 measured binding energies HSE06 missed by 0.21 eV on average and by at most 0.74, nearly always binding too strongly. Other functionals' values weren't checked against measurements. Levels in wide-gap oxides and nitrides are probably less sure, since they move with the share of exact exchange. The large cell moved about 95% of r²SCAN's levels and bindings by 0.09 eV or less, though it tends to move a layered host's further. Searching 61 defects again, with three times the random moves, found a lower state in HSE06 for 5 of them, by 0.2 to 0.5 eV, and at 7 of 183 stable charges.", "definitions": "The two parts are nearest neighbours of their kinds of site, and an interstitial lies beside its partner or on an atom beside it. A binding energy is the separate parts' energy less the pair's, so it's positive where they attract. At a fixed charge the parts share it in the cheapest way that their counted states allow, which may leave a hole (h⁺) or an electron (e⁻) to the crystal. At a given Fermi level each has its own stable charge, and electrons come and go at that level. A neutral defect is the lowest of its neutral state and its charged ones with their carriers given to the crystal, at the band's edge or self-trapped. Each charge has the lowest sites, shape and spin that were found for it, so a level may join states on unlike sites. Levels are thermodynamic. Stable charges, structures and unlabelled values are HSE06's. A level at or just beyond an edge is of a localised state, and may lie inside the real gap, above all where HSE06's is too narrow. Another functional's values are for the same charges, from its own valence band, and may lie outside its own gap. They're left out where no such state was obtained in it, or its lowest isn't counted. A state isn't counted if a carrier has over 30% of its weight spread on the far half of the atoms, so shallow, hydrogen-like levels are missing, and such a donor or acceptor shows as charged across the gap. Nor is one in which the host breaks down at an extreme charge, by joining its anions with more holes than the parts bring or by further atoms leaving their sites, though most that have a milder charge's shape do count, as do most pairs with v_O at +2. Such states weren't searched in full. A state's energy is its cell's less the perfect cell's, with its electrons exchanged at the valence band's top and no reservoir for its atoms. Its nearest atoms are in Å from its middle. An atom's moment is the spin in its share of the cell, which can be a neighbour's dangling bond's. A small v is a vacancy.", "notes_with_values_in_HSE06_unless_they_name_another_method": [], "band_gap_eV": {"HSE06": 3.14, "r2SCAN": 2.6}, "binding_energies": {"at_fixed_charge": [{"reaction": "Si_C(0) + H_i(+1) → Si_C–H_i(+1)", "binding_eV": {"HSE06": 0.45, "r2SCAN": 0.53, "r2SCAN_in_the_large_cell": 0.52}}, {"reaction": "Si_C(0) + H_i(-1) → Si_C–H_i(-1)", "binding_eV": {"HSE06": 0.29, "r2SCAN": 0.28, "r2SCAN_in_the_large_cell": 0.29}}], "by_fermi_level_in_HSE06": [{"fermi_level": "the valence band's top", "reaction": "Si_C(+1) + H_i(+1) + e⁻ → Si_C–H_i(+1)", "binding_eV": {"HSE06": 0.15}}, {"fermi_level": "mid-gap", "reaction": "Si_C(0) + H_i(+1) → Si_C–H_i(+1)", "binding_eV": {"HSE06": 0.45}}, {"fermi_level": "the conduction band's bottom", "reaction": "Si_C(0) + H_i(-1) → Si_C–H_i(-1)", "binding_eV": {"HSE06": 0.29}}], "between_neutral_defects_in_HSE06": {"binding_eV": {"HSE06": 0.67}, "with_their_carriers_in_the_crystal": []}}, "stable_charges_in_HSE06": [1, -1], "charge_transition_levels": [{"transition": "(+1/-1)", "above_valence_band_eV": {"HSE06": 1.85, "r2SCAN": 1.46, "r2SCAN_in_the_large_cell": 1.45}, "below_conduction_band_in_HSE06_eV": 1.29}], "levels_of_metastable_charges_between": [{"transition": "(+1/0)", "above_valence_band_eV": {"HSE06": 2.11, "r2SCAN": 1.72}, "below_conduction_band_in_HSE06_eV": 1.03}, {"transition": "(0/-1)", "above_valence_band_eV": {"HSE06": 1.59, "r2SCAN": 1.2}, "below_conduction_band_in_HSE06_eV": 1.55}], "parts_alone": {"Si_C": {"stable_charges_in_HSE06": [1, 0], "charge_transition_levels": [{"transition": "(+1/0)", "above_valence_band_eV": {"HSE06": 0.3, "r2SCAN": 0.05, "r2SCAN_in_the_large_cell": 0.07}, "below_conduction_band_in_HSE06_eV": 2.84}]}, "H_i": {"stable_charges_in_HSE06": [1, -1], "charge_transition_levels": [{"transition": "(+1/-1)", "above_valence_band_eV": {"HSE06": 1.77, "r2SCAN": 1.34, "r2SCAN_in_the_large_cell": 1.34}, "below_conduction_band_in_HSE06_eV": 1.37}], "levels_of_metastable_charges_between": [{"transition": "(+1/0)", "above_valence_band_eV": {"HSE06": 2.34, "r2SCAN": 1.88, "r2SCAN_in_the_large_cell": 1.88}, "below_conduction_band_in_HSE06_eV": 0.8}, {"transition": "(0/-1)", "above_valence_band_eV": {"HSE06": 1.2, "r2SCAN": 0.81, "r2SCAN_in_the_large_cell": 0.8}, "below_conduction_band_in_HSE06_eV": 1.94}]}}, "states": [{"method": "HSE06, with r²SCAN's change to the finer mesh in its energy", "charge": 5, "stable_for_fermi_levels_eV": null, "net_spin_μB": 0, "structure": "One H lies between the sites, with 2 Si at 1.64 to 1.72 Å. One Si lies between the sites, with 3 C at 1.87 to 1.91 Å, 5 Si at 2.23 to 2.51 Å and 1 H at 2.43 Å. A 4-fold site of C is empty, 0.89 Å from the H and 1.73 Å from the Si. Those two atoms are 2.43 Å apart. Of the host's other atoms, these have drawn together: Si–Si from 3.08 to 2.59 Å, Si–Si from 3.08 to 2.58 Å and Si–C from 3.15 to 2.24 Å.", "energy_eV": {"HSE06": -395.3}, "of_which_Kumagai_Oba_correction_eV": 4.292}, {"method": "HSE06, with r²SCAN's change to the finer mesh in its energy", "charge": 4, "stable_for_fermi_levels_eV": null, "net_spin_μB": 1, "structure": "One H lies between the sites, with 1 Si at 1.51 Å. One Si lies 0.82 Å from a 4-fold site of C, with 1 H at 1.51 Å, 1 C at 1.99 Å and 3 Si at 2.25 to 2.42 Å. Those two atoms are 1.51 Å apart. Of the host's other atoms, these have drawn together: Si–Si from 3.08 to 2.52 Å, Si–Si from 3.08 to 2.52 Å and Si–C from 3.15 to 2.09 Å. Its largest moments, in μB, are 0.23 on Si.", "energy_eV": {"HSE06": -395.753}, "of_which_Kumagai_Oba_correction_eV": 2.675}, {"method": "HSE06, with r²SCAN's change to the finer mesh in its energy", "charge": 3, "stable_for_fermi_levels_eV": null, "net_spin_μB": 0, "structure": "One H lies between the sites, with 2 Si at 1.51 to 1.83 Å. One Si lies 0.72 Å from a 4-fold site of C, with 1 H at 1.51 Å, 1 C at 2.07 Å and 3 Si at 2.19 to 2.42 Å. Those two atoms are 1.51 Å apart. Of the host's other atoms, these have drawn together: Si–Si from 3.08 to 2.53 Å, Si–Si from 3.08 to 2.53 Å and Si–C from 3.15 to 2.11 Å.", "energy_eV": {"HSE06": -396.416}, "of_which_Kumagai_Oba_correction_eV": 1.652}, {"method": "HSE06, with r²SCAN's change to the finer mesh in its energy", "charge": 2, "stable_for_fermi_levels_eV": null, "net_spin_μB": 1, "structure": "One Si lies on a 4-fold site of C, with 1 H at 1.50 Å and 4 Si at 2.17 to 2.37 Å. One H lies between the sites, with 2 Si at 1.50 to 1.72 Å. Those two atoms are 1.50 Å apart. Its largest moments, in μB, are 0.22 on Si.", "energy_eV": {"HSE06": -396.616}, "of_which_Kumagai_Oba_correction_eV": 0.789}, {"method": "HSE06, with r²SCAN's change to the finer mesh in its energy", "charge": 1, "stable_for_fermi_levels_eV": [0.0, 1.85], "net_spin_μB": 0, "structure": "One Si lies on a 4-fold site of C, with 1 H at 1.48 Å and 4 Si at 2.17 to 2.25 Å. One H lies between the sites, with 3 Si at 1.48 to 1.80 Å. Those two atoms are 1.48 Å apart.", "energy_eV": {"HSE06": -396.849}, "of_which_Kumagai_Oba_correction_eV": 0.235, "nearest_atoms": ["Si -0.52 -0.30 -0.44", "H 0.52 0.30 0.44", "Si -0.46 1.80 0.38", "Si 1.33 -1.30 0.38", "Si -0.41 -0.24 -2.60", "Si -2.23 -1.29 0.44", "C 1.12 2.47 -0.35", "C 2.70 -0.26 -0.35", "C -0.46 1.55 2.23", "C 1.12 -1.18 2.23", "Si 2.64 1.53 0.30", "Si -0.46 -0.27 2.81"], "next_state_found": {"method": "HSE06, with r²SCAN's change to the finer mesh in its energy", "higher_by_eV": {"HSE06": 0.13}, "net_spin_μB": 0, "structure": "One H lies between the sites, with 2 Si at 1.48 to 1.66 Å. One Si lies on a 4-fold site of C, with 1 H at 1.48 Å and 4 Si at 2.15 to 2.34 Å. Those two atoms are 1.48 Å apart."}}, {"method": "HSE06, with r²SCAN's change to the finer mesh in its energy", "charge": 0, "stable_for_fermi_levels_eV": null, "net_spin_μB": 1, "structure": "One H lies between the sites, with 2 Si at 1.66 to 1.84 Å. One Si lies on a 4-fold site of C, with 1 H at 1.66 Å and 4 Si at 2.15 to 2.19 Å. Those two atoms are 1.66 Å apart. Its largest moments, in μB, are 0.26 on H, 0.13 on Si, 0.13 on Si and 0.10 on Si.", "energy_eV": {"HSE06": -394.737}, "of_which_Kumagai_Oba_correction_eV": 0}, {"method": "HSE06, with r²SCAN's change to the finer mesh in its energy", "charge": -1, "stable_for_fermi_levels_eV": [1.85, 3.14], "net_spin_μB": 0, "structure": "One H lies between the sites, with 3 Si at 1.56 to 1.84 Å. One Si lies on a 4-fold site of C, with 4 Si at 2.16 to 2.20 Å. Those two atoms are 3.76 Å apart.", "energy_eV": {"HSE06": -393.147}, "of_which_Kumagai_Oba_correction_eV": 0.1, "nearest_atoms": ["H 0.00 1.77 0.64", "Si 0.00 -1.77 -0.64", "Si 0.00 0.30 0.10", "Si -1.50 2.57 -0.02", "Si 1.50 2.58 -0.02", "Si 1.73 -2.86 0.04", "Si 0.00 -1.86 -2.80", "C -1.56 2.59 1.89", "C 1.56 2.59 1.88", "Si -1.73 -2.86 0.04", "C 0.00 3.52 -0.70", "C 0.00 -0.07 1.96", "C 1.63 0.84 -0.70", "C -1.62 0.83 -0.71", "Si 0.00 3.46 2.49", "Si -1.54 0.81 2.52", "Si 1.55 0.81 2.52"], "next_state_found": {"method": "HSE06, with r²SCAN's change to the finer mesh in its energy", "higher_by_eV": {"HSE06": 0.12}, "net_spin_μB": 0, "structure": "One H lies between the sites, with 4 Si at 1.57 to 1.86 Å. One Si lies on a 4-fold site of C, with 4 Si at 2.15 to 2.21 Å. Those two atoms are 3.78 Å apart."}}], "search": {"charges_tried": [-3, -2, -1, 0, 1, 2, 3, 4, 5], "r2SCAN_relaxations_in_the_small_cell": 546, "r2SCAN_relaxations_in_the_main_cell": 51, "HSE06_relaxations": 32}, "host_crystal": {"lattice": "relaxed in r²SCAN", "primitive_cell_Å": ["3.0775 0.0000 0.0000", "-1.5388 2.6652 0.0000", "0.0000 0.0000 10.0765"], "atoms_Å": ["Si 0.0000 0.0000 10.0762", "Si 0.0000 0.0000 5.0380", "Si 0.0000 1.7768 2.5194", "Si 1.5388 0.8884 7.5577", "C 0.0000 0.0000 1.8885", "C 0.0000 0.0000 6.9268", "C 0.0000 1.7768 4.4143", "C 1.5388 0.8884 9.4526"], "static_permittivity_in_r2SCAN_xx_yy_zz": [9.7, 9.7, 10.4], "supercells": {"small": {"atoms": 96, "nearest_image_Å": 10.7}, "main": {"atoms": 160, "nearest_image_Å": 12.3, "matrix": [[0, 4, 0], [2, -1, -1], [-5, -2, 0]], "k_point": [0.188, 0.145, 0.25]}, "large": {"atoms": 320, "nearest_image_Å": 15.9}}}, "run_times": ["search of many r²SCAN relaxations, four at a time, in the small cell, 12 runs (96 to 97 atoms): 684 to 1,165 s each on 16 vCPUs (AMD EPYC, Intel Xeon).", "r²SCAN relaxation, in the main cell, 52 runs: 28 to 232 s each on 8 vCPUs (AMD EPYC, Intel Xeon).", "HSE06 band edges, in the primitive cell (8 atoms): 8 s on 32 vCPUs (AMD EPYC).", "r²SCAN band edges, in the primitive cell, 2 runs (8 atoms): 6 to 10 s each on 32 vCPUs (AMD EPYC).", "HSE06 relaxation, in the main cell, 33 runs: 5 to 16 s each on one H100.", "r²SCAN single point, in the main cell on 2×2×2 k-points, 43 runs: 27 to 113 s each on 16 vCPUs (AMD EPYC, Intel Xeon).", "r²SCAN single point, in the main cell, 19 runs: 19 to 52 s each on 8 vCPUs (AMD EPYC, Intel Xeon).", "r²SCAN relaxation, in the large cell: 31 s on 32 vCPUs (AMD EPYC).", "r²SCAN relaxation, in the large cell, 3 runs: 4 to 7 s each on one H100."]}